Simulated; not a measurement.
{"fragment": "Mo(NH3)Cl2", "formula": "MoH3NCl2", "face": "β-Mo₂N(001)", "about": "Part of a network of reactions for the thermal atomic layer deposition of Mo2N on itself. The slab was cut from the crystal at rev-vdW-DF2's lattice (a = 4.244, c = 7.987 Å), and is 10.3 Å thick, with its lowest 67% of atoms held and Mo and N outermost. In rev-vdW-DF2 it had the lowest surface energy of 12 endings with the film's own formula, of 8 low-index faces that aren't polar, each in its smallest cell. In rev-vdW-DF2's tests of this slab with Cl, CO and an adatom, a finer k-mesh than the energies' moved an energy of adsorption by up to 0.03 eV (1.3%), a wider cell (where the site was the same) by 0.01 eV (0.4%), and more held layers by 0.01 eV (0.6%), where the percentages are of those energies' mean size. In rev-vdW-DF2 3.5% of the bulk crystal's phonon modes are imaginary, down to 125i cm⁻¹, so it may distort, though this slab didn't. By that functional's static energies this ending would take up more N wherever the film is stable, so a lone fragment here binds to a face that would probably be partly covered. Vibrations are taken on a rigid slab, so by the reduced mass the stretch of a bond to one of its N, other than H's, can be a quarter or more too low. The film is taken to be this form of the crystal, though it may grow in another, or be amorphous.", "method": "Plane-wave PAW DFT. rev-vdW-DF2 made the structures and vibrations, from starts that learned potentials proposed, and r²SCAN+rVV10, optB88-vdW and RPBE are single points on those structures. optB88-vdW is close kin to rev-vdW-DF2, so their agreement shows little, and RPBE has no dispersion, so it binds large fragments too weakly. A star marks what is adsorbed. Each fragment is alone in its cell on a clean face, where a film that grows is crowded and rough. Energies are electronic, with no zero-point energy unless they say so. The slab is Mo72N36, with its lowest 72 atoms held, in a cell of 1.08 nm² by 27.5 Å, with a dipole correction. Its k-mesh is 2×2 shifted for structures and 3×3 shifted for energies, which are extrapolated from a Gaussian smearing of 0.2 eV. Each energy had a search for lower electronic states. rev-vdW-DF2's also tested for a magnet, and the other methods have spin only where it found one. Free molecules and solids were relaxed in rev-vdW-DF2 too, in cells and meshes of their own, and each method has one cutoff for them and the slab. Atoms count as bonded within 1.22 times the sum of their covalent radii plus 0.1 Å, and hollows of different stacking aren't told apart. Wavenumbers are with the slab held still, so by the reduced mass the stretch of a bond to one of its atoms is too low, by up to about half where that atom is much the lighter.", "search": "The learned potential PET-MAD relaxed 112 starts, which were made by docking it at random sites. It then tried 64 changes to the lowest. Another learned potential relaxed 144 more starts. DFT relaxed 5 of the proposed structures.", "known_errors": ["Against 9 binding energies of H, O and small molecules on Ru, Rh and Ir, derived from measurements, the mean absolute error was 0.33 eV (29% of the mean size) in rev-vdW-DF2, 0.49 (43%) in r²SCAN+rVV10, 0.33 (29%) in optB88-vdW and 0.29 (25%) in RPBE. In rev-vdW-DF2, all of them were too strong. RPBE's error is mostly that of NH₃ and two alkanes, which it binds too weakly or not at all. In rev-vdW-DF2, 7 differences between them of over 0.2 eV (0.61 on average) were 25% off, and 100% had the right sign. So rev-vdW-DF2 missed our pass mark (0.2 eV and 25%, with differences under 50% off and 85% right in sign). Trends between faces are barely tested. No measured case had a halogen, a precursor or a large ligand, or was on Mo or a compound.", "In all 26 whole reactions that were checked against tabulated enthalpies (of metal halides, carbonyls and RuO₄), all four methods put the way from the gaseous precursor to the film too far uphill, by a mean 1.6 to 1.9 eV a molecule (47% to 57% of the mean size). Their spread doesn't show this error, and how it's shared among the steps is unknown.", "A random 75 early fragments were searched again, about three times as hard and from another seed. In rev-vdW-DF2 that found a state over 0.1 eV lower (3% of a mean formation energy) in 6 of them, by at most 0.8 eV. The larger ones among them had had about 50 to 65 starts on PET-MAD, where later ones have 112."], "first_starts_that_became_something_else_on_PET-MAD": {"Mo(NH3)Cl* + Cl*": 19, "MoCl2* + NH3*": 1}, "formation_energy_eV": {"reaction": "Mo(solid) + 2 HCl(g) + NH3(g) → Mo(NH3)Cl2* + H2(g)", "rev-vdW-DF2": -3.9, "r²SCAN+rVV10": -4.3, "optB88-vdW": -4.13, "RPBE": -2.56, "range": "1.74 eV, 47% of their mean size (0.40 eV without RPBE)", "signs": "agree"}, "in_rev-vdW-DF2": {"bonded": "Mo to 4 Mo; Cl to 1 Mo (×2)", "bonds_to_the_slab_Å": {"Mo1–Mo(s)": [2.27, 2.85, 2.85, 3.18], "Cl2–Mo(s)": [2.49], "Cl3–Mo(s)": [2.49]}, "own_bonds_Å": {"Mo1–Cl2": 2.43, "Mo1–Cl3": 2.44, "Mo1–N4": 2.27, "N4–H5": 1.02, "N4–H6": 1.02, "N4–H7": 1.03}, "bader_charge_e": -0.42, "bader_charges_e": {"Mo1": 0.7, "Cl2": -0.61, "Cl3": -0.61, "N4": -1.04, "H5": 0.39, "H6": 0.39, "H7": 0.37}, "work_function_eV": {"clean": 4.15, "with_it": 3.33}, "d_band_centre_of_the_bonded_atoms_when_clean_eV": -0.3, "largest_move_of_a_slab_atom_Å": 0.3, "wavenumbers_cm-1": "72 77 88 102 106 146 173 208 214 221 260 307 368 577 606 1167 1588 1593 3332 3440 3456", "poses_and_their_eV_above_it_on_the_structures_mesh": [["Mo to 4 Mo; Cl to 1 Mo (×2)", 0.0], ["Mo to 4 Mo; Cl to 1 Mo (×2)", 0.24], ["Mo to 5 Mo; Cl to 1 Mo (×2)", 0.46]], "structure_Å": "Mo1 0.00 0.00 1.63; Cl2 1.87 -1.44 2.24; Cl3 -1.45 1.86 2.24; N4 -0.86 -0.85 3.55; H5 -1.88 -0.81 3.49; H6 -0.58 -1.82 3.67; H7 -0.58 -0.33 4.39; Mo(s) -1.05 -1.05 -0.08; Mo(s) 1.81 1.79 -0.28; Mo(s) -1.06 1.89 -0.22; Mo(s) 1.89 -1.07 -0.22"}, "run_times": ["a search for a fragment's poses with the learned potential PET-MAD (115 atoms): 616 s on 16 vCPUs (Intel Xeon).", "relaxations with a learned potential, and not DFT (115 atoms): 36 s on one shared H100.", "rev-vdW-DF2 relaxation of a slab, 6 runs (108 to 115 atoms): 56 to 1,097 s each on 16 vCPUs (AMD EPYC, Intel Xeon).", "rev-vdW-DF2 single point on a slab, with a search for lower electronic states, 3 runs (108 to 115 atoms): 31 to 1,487 s each on 16 vCPUs (AMD EPYC, Intel Xeon).", "r²SCAN+rVV10 single point on a slab, with a search for lower electronic states, 2 runs (108 to 115 atoms): 227 to 248 s each on 16 vCPUs (AMD EPYC).", "optB88-vdW single point on a slab, with a search for lower electronic states, 2 runs (108 to 115 atoms): 58 to 95 s each on 16 vCPUs (AMD EPYC, Intel Xeon).", "RPBE single point on a slab, with a search for lower electronic states, 2 runs (108 to 115 atoms): 56 to 122 s each on 16 vCPUs (AMD EPYC, Intel Xeon).", "rev-vdW-DF2 force constants of an adsorbate by finite differences in the DFT code, 2 runs (115 atoms): 394 to 598 s each on 16 vCPUs (AMD EPYC)."]}